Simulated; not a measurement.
{"formula": "MgTiO3", "space_group": "R-3", "property": "the electronic and static permittivities, Born charges and optical vibrations at Γ", "method": {"name": "the dielectric response, starting from the crystal as relaxed in BLYP", "program": "our DFT code", "run_in": "BLYP", "as_run": ["Our DFT code calculated the response to a field and the vibrations at Γ by perturbation theory in BLYP, for the relaxed crystal."], "by_quantity": ["birefringence: BLYP, of the electrons alone, at long wavelengths; in size", "refractive index: BLYP, of the electrons alone, at long wavelengths"], "in_general": "Perturbation theory gives the electronic permittivity and, except in most magnets, the Born charges. Where it can't take the ground state's functional, another stands in. Harmonic vibrations give the ions' part. Against measurements, r²SCAN's electronic permittivity was typically 5% off (HSE06's 2%), at worst 31% high or 66% low, and the top frequency 3%. Across 120 crystals, r²SCAN's static permittivity was typically 4% off below 20, and 21% above. Our DFT code gives the electrons' response and force constants. A repeat uses VASP. Our own scripts take slopes where runs give only forces or Berry phases, impose symmetry and sum rules, find the modes, and apply Gonze and Lee's formulas."}, "notes": ["Our DFT code calculated the response to a field and the vibrations at Γ by perturbation theory in BLYP, for the relaxed crystal."], "values": {"electronic_permittivity": 4.65, "static_permittivity": 21.0, "refractive_index": 2.156, "birefringence": 0.306, "lowest_optical_vibration_at_Γ_in_cm⁻¹": 209, "highest_vibration_at_Γ_without_the_longitudinal_shift_in_cm⁻¹": 681, "highest_vibration_at_Γ_with_the_longitudinal_shift_in_cm⁻¹": 767}, "structure": {"cell": {"a": 5.128, "c": 14.165}, "sites": [["Mg", "6c", 0, 0, 0.1455], ["Ti", "6c", 0, 0, 0.3572], ["O", "18f", 0.0156, 0.3705, 0.92]], "relaxed_in": "BLYP", "starting_structure": "a measured one from the Crystallography Open Database"}, "notes_on_the_results": {"notes": ["Electronic permittivity ε∞, with the ions held: 5.08 in the plane of a and b and 3.79 along c, with a mean of 4.65. Well below the gap and above the vibrations, the mean gives a refractive index of 2.156, and the birefringence is 0.306, with the lower index for a field along c.", "Born charges in e, as means over directions: Mg +2.46 (principal values +2.32, +2.32 and +2.74), Ti +4.57 (principal values +2.77, +5.47 and +5.47), O −2.34 (principal values −3.64, −2.10 and −1.29).", "Static permittivity, with the ions free and the cell held: 24.9 in the plane of a and b and 13.2 along c, with a mean of 21.0. Of the 16.3 that the ions add to the mean, 5.13 comes from the vibration at 294 cm⁻¹ (kinetic energy 59% Mg and 32% O), 5.02 from that at 236 cm⁻¹ (50% O, 31% Ti and 19% Mg) and 2.52 from that at 284 cm⁻¹ (50% O and 49% Mg). The polar vibrations' mean frequency, weighted by what each adds and taken over inverse squares, is 287 cm⁻¹.", "Optical vibrations at Γ, without the longitudinal shift, run from 209 to 681 cm⁻¹, and number 27. The lowest one's kinetic energy is 70% Ti and 28% Mg, and the highest one's 98% O. With the field that a long polar wave brings, the highest frequency in any direction is 767 cm⁻¹, and that vibration's kinetic energy is 67% O and 27% Ti."]}, "run_times": {"this_calculation": ["Our DFT code, BLYP DFPT Γ-point phonons, permittivity and Born charges with their ground state (10 atoms, 98 k-points, 128-point k-mesh for the field's response in a reduced basis): 47 s on 16 vCPUs (Intel Xeon)."]}}